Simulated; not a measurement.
{"formula": "Sc2PdAl3", "space_group": "P6_3/mmc", "property": "optical response and colour of a metal", "method": {"name": "r²SCAN", "program": "dft", "known_error": "In our tests on 21 metals, its reflectance near 633 nm missed the measured one by 4 percentage points in the median, but by 19 to 28 in copper, TiN and AuAl₂, and in an earlier test by 38 in VN."}, "notes": ["The spectrum is that of independent particles, without local fields or spin–orbit coupling. The free electrons' damping isn't calculated, but taken as 0.1 eV. The transitions between bands are smeared by 0.1 eV, and their lifetimes, which would smooth peaks and dips, are left out.", "A reflectance is a flat surface's at normal incidence, and the colour is that of its mirror reflection in daylight. They and ε are means over polarisations. The film is free-standing and has that mean ε, and the sunlight is AM1.5G. The sphere is far smaller than the wavelength, and a value for a range is a mean over photon energy.", "These are the figures of the magnetic order that is given, and can change much with that order. The plasma energy and colour can be far off if the moments are false.", "The lowest plasmon is taken as the first energy at which ε₁ rises through zero with an ε₂ under 2, or under 5 if that zero is sharp. The strongest peak of energy loss can lie far higher. Over 8 eV ε₁ often grazes zero, so the plasmon can be many eV wide, and another zero could have counted. Its energy hasn't been tested against measurement."], "caution": "The crystal's structure or ground state is in some doubt; see the notes after the results.", "values": {"unscreened_plasma_energy_of_free_electrons_eV": 2.9, "least_unscreened_plasma_energy_over_polarisations_eV": 2.56, "polarisation_of_plasmon_and_onset": "along c", "lowest_plasmon_eV": 15.97, "interband_onset_eV": null, "reflectance_percent": {"450 nm": 45, "550 nm": 54, "633 nm": 55, "650 nm": 56}, "permittivity_at_633_nm": {"ε1": -2.4, "ε2": 19}, "interband_ε2": {"0.5 eV": 71, "0.75 eV": 55, "1 eV": 31, "1.25 eV": 25, "1.5 eV": 24, "2 eV": 18, "3 eV": 9.8, "5 eV": 12}, "plasmonic_quality_−ε1/ε2_at_633_nm": 0.13, "colour_CIELAB": {"L*": 78, "a*": -3, "b*": 8, "C*": 9}, "sunlight_absorbed_by_an_opaque_piece_percent": 43, "daylight_through_a_10_nm_film_percent": 27, "width_of_hyperbolic_range_eV": 0.0, "absorption_of_a_small_sphere_in_water_um2_per_um3": {"400 to 700 nm": 19, "700 to 1350 nm": 5.6}, "mean_interband_ε2_from_800_to_2500_nm": 40}, "structure": {"cell": {"a": 5.349, "c": 8.447}, "sites": [["Sc", "4f", "1/3", "2/3", 0.0642], ["Pd", "2a", 0, 0, 0], ["Al", "6h", 0.8315, 0.663, 0.25]], "relaxed_in": "r²SCAN", "starting_structure": "a calculated one from the Open Quantum Materials Database"}, "ground_state": {"method": "r²SCAN", "program": "dft", "energy_above_hull_meV_per_atom": 0, "magnetic_order": "ferromagnetic", "kind_of_order_is_decided_in_this_method": false}, "notes_on_the_results": {"notes": ["The free electrons' plasma energy is 2.90 eV (2.6 across c and 3.5 along c). The plasmon is given for light polarised along c, where the crystal conducts best. That polarisation's ε₁ first rises through zero at 1.41 eV, but with an ε₂ of 21 that is too damped to count as a plasmon. The lowest zero that is sharp, or has little loss, is the plasmon at 15.97 eV.", "Up to 8 eV, the mean ε₂ of the transitions between bands has a local peak of 13 at 4.8 eV. For light polarised along c, the ε₂ of the transitions between bands is already over 1 at 0.3 eV, the lowest energy that is looked at, so no onset is given. A clear window, in which it stays under 1 just above the plasmon, is looked for only where the plasmon lies under 5 eV.", "At 633 nm, depending on the polarisation, it reflects 54% across c and 57% along c, a contrast of 3 points.", "The absorption of a small sphere of it in water has no strong, clear peak between 0.5 and 5 eV, but rises to 44 μm² per μm³ by 5 eV. The sphere's plasmon needs ε₁ near −3.5 and a small ε₂.", "From 0.35 eV to 0.63 eV, ε₁ is negative for one polarisation and positive for another, and that is the widest of several such stretches. But to count as hyperbolic it has to be larger in size than ε₂ in both, and no such range is 0.05 eV wide. Within that stretch it comes nearest at 0.47 eV, where ε is 18 + 74i across c and −21 + 84i along c.", "The remaining notes are on the crystal's structure and ground state.", "The magnetic order is undecided, since the lowest states are too close to rank with confidence. DFT often gives a metal weak moments that the real one lacks, so this one's may not be real."]}, "run_times": {"this_property": ["r²SCAN single point with independent-particle optics (12 atoms, 600 k-points, 144 bands, k·p interpolation between the k-points, spin-polarised): 2.0 min on 16 vCPUs (Intel Xeon)."]}}